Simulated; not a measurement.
{"property": "core-level binding energies and their shifts (XPS)", "surface": "Ge(100)-(2×1), with one SH and one H on each dimer, and every SH on the same side of the row", "species": "What this step leaves on the surface.", "step": "First ligand exchange, on Ge(100)-(2×1), with one SH and one H on each dimer, and every SH on the same side of the row: InMe₃ binds at S–H and loses Me as CH₄", "equation": "S–H* + InMe₃ → S–InMe₂* + CH₄", "notation": "A star marks what is bound to the surface. Me is methyl.", "molecules": ["InMe₃, trimethylindium (TMIn)", "CH₄, methane"], "structure_from": "r²SCAN+rVV10 in our DFT code relaxed it, after a search with a learned potential. In that functional the step's energy is -2.17 eV, where a negative one is downhill. That doesn't show that the step occurs, and the product may have lower forms.", "series": ["Core levels after a step on several surfaces: InMe₃ binds at X–H and loses Me as CH₄, changing the surface", "Core levels after a step on Ge(100)-(2×1), with one SH and one H on each dimer, and every SH on the same side of the row: MMe₃ binds at S–H and loses Me as CH₄, changing the central atom M"], "slab": "The slab was cut from the bulk crystal, with 7 atomic layers and an H-capped back. The lowest 2 layers and their H are held. The best arrangements from annealing with the learned potential PET-MAD-S were at most 0.01 eV lower in DFT. Here its cell has 56 Ge, 4 S, 29 H, In and 2 C in all, on 1.28 nm², which makes 0.78 of the added species per nm².", "definition": "A binding energy is the energy that takes one electron out of that atom's core shell, with the other electrons relaxed and the nuclei held, as in the main line of an X-ray photoelectron spectrum (XPS). It counts from the clean face's vacuum level, with the substrate's own lines held where they are on the clean face, as spectra are aligned in practice. A measured spectrum counts from the sample's Fermi level, and so lies several eV lower, so it's the distances between the lines here, the substrate's included, that compare with one. A shift is this line less the other, so that a positive one is a higher binding energy. Its initial-state part is the change in the depth of the shell's Kohn–Sham level without a hole, and its final-state part is the rest, which is negative where the hole is better screened. Satellites, multiplets and vibrations are left out.", "method": "Plane-wave PAW DFT in VASP 6.6.1, in r²SCAN, HSE06 and PBEsol, all on that one structure, with a cutoff of 450 eV, real-space projectors, Gaussian smearing of 0.05 eV, a shifted 2×2 mesh, and the Coulomb kernel cut off across the vacuum. The PAW files are Ge_d, S_GW, H, In_d and C. Each energy is the difference of two self-consistent total energies, with and without the hole (ΔSCF). The hole is spherical and has no spin, and the rest of the core is frozen. The runs have no spin. The electron leaves the slab. Our own classical correction turns the thin slab, with a hole in every cell, into a thick solid with one hole. It treats the hole as a charge in a layered dielectric (after Komsa and Pasquarello, Phys. Rev. Lett. 110, 095505, 2013), whose permittivity is the slab's own answer to a field in r²SCAN. With a hole the bands' fillings are held, with few or no empty bands, so VASP's warnings of too few bands and of their order are expected. The energy is minimised until a step gains under 3 meV, or for at most 16 steps (twice, if those still gain over 30), in PBEsol from the ground state's orbitals, and then in each other functional from the last one's. That aims at the state which grows out of the ground state, though where the hole pulls an empty level down, electrons can drift into it. Ge's 3d shell is in the valence, so a hole in its 3p shell stands in for one in 3d. HSE06 took one point of that mesh, plus r²SCAN's change from there to the whole mesh. Charges are Bader's, from critic2, and count the hole's own. They're only a rough guide to a shift, since a hole makes its atom's basin swell, and the border between two atoms of one element moves easily. So a species' gain of Bader electrons overstates what the hole draws from the slab, most of all where its atom is bonded to the surface. A bond here is a distance within about 0.4 Å of the sum of two covalent radii.", "scale": "The calculation gives only differences, so each functional is made to match one measured line of each element, which no shift depends on: In 3d5/2 at 443.9 eV from the Fermi level in indium (as given by the X-Ray Data Booklet), with HSE06 made to match r²SCAN on InMe3 gas instead; C 1s at 290.84 eV in CH4 gas (as given by Wang and Chong, 2025); S 2p3/2 at 170.2 eV in H2S gas (as given by Jolly, 1980); Ge 3d5/2 at 36.85 eV in GeH4 gas (our estimate from the unresolved doublet's 36.9 eV in Perry and Jolly, 1973, on a later calibration). ", "known_errors": "Our lab check was on bare and ended faces of Si, Ge, diamond and SiC, small organic molecules on Si and Ge, and bare III–V faces. r²SCAN missed 31 measured shifts between two lines of one element in one sample by 0.12 eV on average, or 25% of their mean size (HSE06 by 0.12 eV and PBEsol by 0.14 eV), and by 0.6 at most, and had the right sign in 24 of the 25 of 0.2 eV or more. It missed 6 distances between lines of unlike elements by 0.17 eV on average, or 0.06% (HSE06 by 0.16 eV and PBEsol by 0.24 eV), and by 0.3 at most. In a change of those from one species or surface to another it missed by 0.23 eV, or 25% of the changes' mean size. That met our own marks. It had no case like this one, with such a species on this sort of substrate, so these values' errors may be larger. The scale of In is set in a metallic crystal, and carries over to other materials less well. On such scales r²SCAN's binding energies of gases were off from measurements by -0.1 to +0.1 eV for Sn, -1.2 to -0.3 eV for Ti, -1.1 to -0.3 eV for Cr, +0.3 to +0.4 eV for Fe and +0.2 to +0.9 eV for Co (at most 0.3%), and no other element was tested. A distance between such a line and another element's has that error too, and shifts between like compounds should be surer. On the molecules by which we chose the PAW files, r²SCAN's shifts differed on average from those of all-electron PySCF, whose whole core relaxes, by 0.04 eV for In (2%; 3 molecules; 0.08 eV in the final-state part alone), 0.05 eV for C (1%; 10 molecules; 0.03 eV in the final-state part alone), 0.29 eV for S (6%; 6 molecules; 0.05 eV in the final-state part alone) and 0.04 eV for Ge (1%; 5 molecules; 0.10 eV in the final-state part alone). In tests on a few insulators and semiconductors, a line moved by 0.03 eV on average and 0.16 at most with the holes twice as far apart, at the same coverage (21 holes, in PBEsol); by 0.03 eV on average and 0.10 at most with a thicker slab (9 holes, in PBEsol); by 0.01 eV on average and 0.08 at most with a finer k-mesh (15 holes, in PBEsol); by 0.03 eV on average and 0.13 at most with a cutoff of 600 eV and exact projectors (9 holes, in r²SCAN). No shift of a surface species from a free molecule was checked against measurements, and such a one also has the error of the face's vacuum level. The lines are for this coverage, and include the field of the species in the other cells. In three PBEsol tests outside metals, a quarter of the coverage moved a line by 0.14 to 0.37 eV, or 14 to 27% of the species' change to the vacuum level. A line also depends on its structure: bonds 0.02 Å shorter moved one molecule's Hf 4f by 0.22 eV.", "substrate": {"about": "Its own lines are of a hole on one atom near the clean slab's middle, which is only 6 Å under its outermost atoms, moved by their initial-state shifts to the mean of that element's atoms there.", "binding_energy_eV": {"Ge 3d5/2": {"r²SCAN": 34.16, "HSE06": 34.25, "PBEsol": 34.18}}, "standard_deviation_of_those_atoms'_levels_in_r²SCAN_eV": {"Ge": 0.11}, "electronic_permittivity_in_the_slab's_middle_in_r²SCAN": 14.3, "change_of_the_vacuum_level_from_the_clean_face's_in_r²SCAN_eV": -0.31}, "lines": [{"line": "In 3d5/2", "atom": "In1", "which_is": "In in C2H6In, bonded to 2 C, and to 2 S of the surface", "atoms_like_it_with_itself": 1, "bond_lengths_ang": {"C": [2.15, 2.16], "surface S": [2.51, 2.78]}, "height_over_the_clean_face's_outermost_heavy_atom_ang": 1.3, "binding_energy_eV": {"r²SCAN": 449.32, "HSE06": 449.32, "PBEsol": 449.24}, "shifts": [{"from": "free InMe3's In bonded to 3 C", "eV": {"r²SCAN": -1.17, "HSE06": -1.17, "PBEsol": -1.26}, "initial-state_part_in_r²SCAN_eV": 0.67, "final-state_part_in_r²SCAN_eV": -1.84}], "in_r²SCAN": {"bader_charge_without_and_with_the_hole_e": [1.22, 1.53], "species'_gain_of_bader_electrons_with_the_hole": 0.37, "correction_for_the_hole's_images_already_included_eV": 2.9}}, {"line": "C 1s", "atom": "C2", "which_is": "C in C2H6In, bonded to 3 H and In", "atoms_like_it_with_itself": 2, "bond_lengths_ang": {"H": [1.09, 1.09, 1.09], "In": [2.16]}, "height_over_the_clean_face's_outermost_heavy_atom_ang": 2.9, "binding_energy_eV": {"r²SCAN": 288.55, "HSE06": 288.59, "PBEsol": 288.64}, "shifts": [{"from": "free InMe3's C bonded to 3 H and In", "eV": {"r²SCAN": -0.8, "HSE06": -0.8, "PBEsol": -0.84}, "initial-state_part_in_r²SCAN_eV": 0.56, "final-state_part_in_r²SCAN_eV": -1.36}], "in_r²SCAN": {"bader_charge_without_and_with_the_hole_e": [-0.33, -1.17], "species'_gain_of_bader_electrons_with_the_hole": 0.21, "range_of_the_like_atoms'_initial-state_shifts_from_this_one_eV": [0.0, 0.11], "correction_for_the_hole's_images_already_included_eV": 3.2}}, {"line": "S 2p3/2", "atom": "S3", "which_is": "surface S bonded to H and Ge, and to In of the species", "atoms_like_it_with_itself": 1, "bond_lengths_ang": {"H": [1.35], "Ge": [2.3], "species In": [2.78]}, "height_over_the_clean_face's_outermost_heavy_atom_ang": -0.2, "binding_energy_eV": {"r²SCAN": 167.85, "HSE06": 167.87, "PBEsol": 167.79}, "in_r²SCAN": {"bader_charge_without_and_with_the_hole_e": [-0.41, -0.31], "correction_for_the_hole's_images_already_included_eV": 2.64}}, {"line": "S 2p3/2", "atom": "S4", "which_is": "surface S bonded to Ge, and to In of the species", "atoms_like_it_with_itself": 1, "bond_lengths_ang": {"Ge": [2.2], "species In": [2.51]}, "hydrogen_bonds": ["accepted from S, 2.69 Å from the H"], "height_over_the_clean_face's_outermost_heavy_atom_ang": -0.1, "binding_energy_eV": {"r²SCAN": 165.93, "HSE06": 165.92, "PBEsol": 166.02}, "in_r²SCAN": {"bader_charge_without_and_with_the_hole_e": [-0.87, -0.55], "correction_for_the_hole's_images_already_included_eV": 2.65}}], "agreement_of_the_functionals": {"shifts_whose_sign_they_agree_on": 2, "shifts_whose_sign_they_disagree_on": 0, "their_mean_span": "0.06 eV, or 6% of the shifts' mean size"}, "clean_face's_top_atoms'_binding_energies_in_r²SCAN_eV": ["S bonded to H and Ge, 0.1 Å deep: 167.14"], "structure": {"about": "In Å, with z along the outward normal. The atoms with lines are numbered, and the rest of the species and the slab's nearest atoms follow.", "cell_ang": [[11.313, 0.0, 0.0], [0.0, 11.313, 0.0], [0.0, 0.0, 25.0]], "atoms": ["In1 0.00 0.00 0.00", "C2 -0.89 1.22 1.54", "S3 0.89 2.15 -1.52", "S4 -1.93 -0.69 -1.46", "H -1.45 0.59 2.24", "H -1.58 1.93 1.08", "H -0.13 1.76 2.09", "C 1.68 -1.34 -0.03", "H 1.40 -2.28 0.45", "H 1.99 -1.57 -1.05", "H 2.52 -0.91 0.51", "H 2.07 2.44 -0.93", "Ge -1.12 -1.33 -3.40", "Ge 1.74 1.46 -3.54", "H 3.92 -0.60 -1.99", "H 1.03 -3.57 -1.99", "H -3.65 -2.73 -1.19", "Ge 3.54 -0.30 -3.44", "Ge 0.66 -3.13 -3.42"]}, "run_times": ["the ground state of a slab in VASP, in PBEsol and then r²SCAN, with its answer to a field (92 atoms): 1,238 s on 16 vCPUs (Intel Xeon).", "the ground state of a slab in VASP, in PBEsol and then r²SCAN and then HSE06 (92 atoms): 2,347 s on 16 vCPUs (Intel Xeon).", "a core hole of a slab in VASP, in PBEsol and then r²SCAN, 4 runs (92 atoms): 549 to 1,758 s each on 16 vCPUs (AMD EPYC, Intel Xeon).", "a core hole of a slab in VASP, in PBEsol and then r²SCAN and then HSE06, 4 runs (92 atoms): 1,319 to 2,328 s each on 16 vCPUs (AMD EPYC, Intel Xeon)."]}